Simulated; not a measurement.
{"formula": "TiF3", "space_group": "Cmmm", "property": "magnetic ground state among collinear orders", "method": {"name": "r²SCAN+U (U = 1.4 eV on Ti)", "program": "dft", "known_error": "On oxides and halides with a U in our tests, it told rightly whether a magnet has a net moment or is an antiferromagnet in 158 of 184, missed measured ordered moments by 0.3 μB on average, and gave an order to 10 of 11 that really have none. Its competing phases and elements may have used one too. Put on one zero, their energies agreed within 0.13 meV per atom in nine of ten, but about one magnetic run in fifty ended in another state."}, "notes": ["The moments are spins alone, and a site's is that within a sphere whose radius is about 0.4 of its atom's shortest bond.", "In our tests on five chlorides and bromides, the gap in r²SCAN with a U was up to 1.5 eV too narrow. We have tested no fluoride, whose gap may be several eV too narrow.", "A U can give moments to a compound with one d electron that really has none, as it does the metal SrVO₃, and VO₂, whose ions really pair.", "With a U, an order of the d orbitals can distort a crystal far more than it really does."], "caution": "Some of these results are doubtful; see the notes after them.", "values": {"magnetic_order": "antiferromagnetic", "kind_of_order_is_decided_in_this_method": true, "net_moment_μB_per_formula_unit": 0.0, "site_moments_μB": {"Ti": [0.72, -0.72]}, "list_of_orders": [{"order": "the ground state's order (spins opposed in all of the Ti–Ti pairs at 3.94 Å, all at 3.98 Å and none at 5.71 Å)", "energy_meV_per_magnetic_atom": -17.2}, {"order": "spins opposed in half of the Ti–Ti pairs at 3.94 Å, all at 3.98 Å and all at 5.71 Å", "energy_meV_per_magnetic_atom": -15.9}, {"order": "spins opposed in half of the Ti–Ti pairs at 3.94 Å, all at 3.98 Å and none at 5.71 Å", "energy_meV_per_magnetic_atom": -15.7}, {"order": "spins opposed in none of the Ti–Ti pairs at 3.94 Å, all at 3.98 Å and none at 5.71 Å", "energy_meV_per_magnetic_atom": -13.9}, {"order": "parallel spins", "energy_meV_per_magnetic_atom": 0}]}, "structure": {"cell": {"a": 5.422, "b": 5.707, "c": 3.971}, "sites": [["Ti", "2a", 0, 0, 0], ["F", "2d", 0, 0, 0.5], ["F", "4e", 0.25, 0.25, 0]], "relaxed_in": "r²SCAN+U (U = 1.4 eV on Ti)", "starting_structure": "a calculated one from the Materials Project"}, "ground_state": {"method": "r²SCAN+U", "program": "dft", "energy_above_hull_meV_per_atom": 19}, "notes_on_the_results": {"notes": ["By their coarse meshes of k-points, the list's energies can be several meV off.", "The crystal's relaxation began in space group Pm-3m with 4 atoms in the primitive cell, and didn't keep that symmetry.", "The crystal lies 19 meV per atom above another structure of this formula, one from the Materials Project in space group C2/c.", "Spins are opposed in all of the Ti–Ti pairs at 3.94 Å and in all at 3.97 Å. The pairs that F bridges at over 140° are Ti–F–Ti at 3.94 Å (180°) and 3.97 Å (180°), all opposed.", "This is the lowest state found from ten collinear starts. The list's distances and energies, per Ti, are from rougher runs with fewer k-points, on the structure relaxed from parallel spins. With the two compared states relaxed and with the full k-points, this state lies 17.4 meV per Ti below parallel spins. The list leaves out further states, from −3.3 up.", "The electrons with a U may settle in several states, and this is the lowest that a search found in this cell. The orbitals with a U have less symmetry than the starting structure, and the atoms were free to follow. A run that starts from free atoms' orbitals, with high parallel spins, ends instead in a metal. Before DFT's relaxation, which may have begun from a structure that a learned potential had relaxed, that lies 67 meV per atom above the lowest state that a search of the orbitals finds."]}}